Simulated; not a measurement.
{"formula": "CaLa3In12", "space_group": "P4/mmm", "property": "electric field gradients and quadrupole couplings", "method": {"name": "r²SCAN", "program": "dft", "known_error": "In our tests on 74 crystals, 83 quadrupole couplings of various elements lay typically 10% from the measured ones, and within 25% four times in five, though small ones can be far off."}, "notes": ["The gradients are for atoms at rest. Vzz is the tensor's principal value of largest size. A coupling is the size of eQVzz/h, for the isotope's tabulated quadrupole moment Q (Stone, IAEA, INDC(NDS)-0833, 2021). A site's number counts its element's sites in the structure's order.", "Spin–orbit coupling is left out, which can move the gradients at and beside In. In our tests it moved some heavy elements' by next to nothing, and Bi's in Bi₂Se₃ by over half."], "caution": "Some of these results are doubtful; see the notes after them.", "structure": {"cell": {"a": 4.75, "c": 18.987}, "sites": [["Ca", "1a", 0, 0, 0], ["La", "1b", 0, 0, 0.5], ["La", "2g", 0, 0, 0.2476], ["In", "1c", 0.5, 0.5, 0], ["In", "1d", 0.5, 0.5, 0.5], ["In", "2h", 0.5, 0.5, 0.2511], ["In", "4i", 0, 0.5, 0.1207], ["In", "4i", 0, 0.5, 0.374]], "relaxed_in": "r²SCAN", "starting_structure": "a calculated one from the Alexandria database"}, "values": {"sites": {"Ca": {"Vzz_1e21_V_per_m2": -0.15, "asymmetry": 0.0, "isotope": "43Ca", "quadrupole_coupling_size_MHz": 0.152, "highest_NQR_line_MHz": 0.033}, "La1": {"Vzz_1e21_V_per_m2": 0.2, "asymmetry": 0.0, "isotope": "139La", "quadrupole_coupling_size_MHz": 1.0, "highest_NQR_line_MHz": 0.215}, "La2": {"Vzz_1e21_V_per_m2": 0.52, "asymmetry": 0.0, "isotope": "139La", "quadrupole_coupling_size_MHz": 2.6, "highest_NQR_line_MHz": 0.556}, "In1": {"Vzz_1e21_V_per_m2": 6.66, "asymmetry": 0.0, "Vzz_axis": "along c", "isotope": "115In", "quadrupole_coupling_size_MHz": 124, "highest_NQR_line_MHz": 20.7}, "In2": {"Vzz_1e21_V_per_m2": 12.1, "asymmetry": 0.0, "Vzz_axis": "along c", "isotope": "115In", "quadrupole_coupling_size_MHz": 226, "highest_NQR_line_MHz": 37.6}, "In3": {"Vzz_1e21_V_per_m2": 11.8, "asymmetry": 0.0, "Vzz_axis": "along c", "isotope": "115In", "quadrupole_coupling_size_MHz": 220, "highest_NQR_line_MHz": 36.6}, "In4": {"Vzz_1e21_V_per_m2": 9.32, "asymmetry": 0.15, "Vzz_axis": "at right angles to c", "isotope": "115In", "quadrupole_coupling_size_MHz": 174, "highest_NQR_line_MHz": 28.9}, "In5": {"Vzz_1e21_V_per_m2": 11.5, "asymmetry": 0.07, "Vzz_axis": "at right angles to c", "isotope": "115In", "quadrupole_coupling_size_MHz": 215, "highest_NQR_line_MHz": 35.8}}}, "ground_state": {"method": "r²SCAN", "program": "dft", "energy_above_hull_meV_per_atom": 21, "magnetic_order": "none"}, "notes_on_the_results": {"notes": ["By Löwdin's projections, In2's p orbital along the axis of Vzz holds 0.53 electrons, and the two across it 0.68 each on average; In3's p orbital along the axis of Vzz holds 0.53 electrons, and the two across it 0.68 each on average; In5's p orbital along the axis of Vzz holds 0.54 electrons, and the two across it 0.68 each on average. These counts move charge from anions to cations, so they compare only between sites with like neighbours, and to about 0.03 electron. In our tests an imbalance of under 0.2 electron followed the gradient poorly.", "At Ca, La1 and La2, a coarser mesh of k-points may change the gradient by up to a quarter, or by 0.04 × 10²¹ V/m² where it is small."]}, "run_times": {"this_property": ["r²SCAN single point with electric field gradients, 2 runs (16 atoms): 10 s (256 k-points) and 18 s (484 k-points) on 16 vCPUs (AMD EPYC).", "r²SCAN single point (16 atoms, 512 k-points): 28 s on 16 vCPUs (AMD EPYC).", "Together these used 15 vCPU-minutes."]}}